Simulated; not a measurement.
{"fragment": "CF3", "formula": "CF3", "face": "Ru(0001)", "about": "Part of a network of reactions for the thermal atomic layer deposition of Ru on itself. The slab was cut from the crystal at rev-vdW-DF2's lattice (a = 2.711, c = 4.276 Å), and is 6.4 Å thick, with its lowest 50% of atoms held. In rev-vdW-DF2's tests of this slab with Cl, CO and an adatom, a finer k-mesh than the energies' moved an energy of adsorption by up to 0.01 eV (0.5%), a wider cell (where the site was the same) by 0.01 eV (0.6%), and more held layers by 0.07 eV (3.3%), where the percentages are of those energies' mean size.", "method": "Plane-wave PAW DFT. rev-vdW-DF2 made the structures and vibrations, from starts that learned potentials proposed, and r²SCAN+rVV10, optB88-vdW and RPBE are single points on those structures. optB88-vdW is close kin to rev-vdW-DF2, so their agreement shows little, and RPBE has no dispersion, so it binds large fragments too weakly. A star marks what is adsorbed. Each fragment is alone in its cell on a clean face, where a film that grows is crowded and rough. Energies are electronic, with no zero-point energy unless they say so. The slab is Ru64, with its lowest 32 atoms held, in a cell of 1.02 nm² by 22.5 Å, with a dipole correction. Its k-mesh is 2×2 shifted for structures and 3×3 shifted for energies, which are extrapolated from a Gaussian smearing of 0.2 eV. Each energy had a search for lower electronic states. rev-vdW-DF2's also tested for a magnet, and the other methods have spin only where it found one. Free molecules and solids were relaxed in rev-vdW-DF2 too, in cells and meshes of their own, and each method has one cutoff for them and the slab. Atoms count as bonded within 1.22 times the sum of their covalent radii plus 0.1 Å, and hollows of different stacking aren't told apart. Wavenumbers are with the slab held still, so by the reduced mass the stretch of a bond to one of its atoms is too low, by up to about half where that atom is much the lighter.", "search": "The learned potential PET-MAD relaxed 112 starts, which were made by docking it at random sites. It then tried 64 changes to the lowest. Another learned potential relaxed 144 more starts. DFT relaxed 5 of the proposed structures.", "known_errors": ["Against 9 binding energies of H, O and small molecules on Ru, Rh and Ir, derived from measurements, the mean absolute error was 0.33 eV (29% of the mean size) in rev-vdW-DF2, 0.49 (43%) in r²SCAN+rVV10, 0.33 (29%) in optB88-vdW and 0.29 (25%) in RPBE. In rev-vdW-DF2, all of them were too strong. RPBE's error is mostly that of NH₃ and two alkanes, which it binds too weakly or not at all. In rev-vdW-DF2, 7 differences between them of over 0.2 eV (0.61 on average) were 25% off, and 100% had the right sign. So rev-vdW-DF2 missed our pass mark (0.2 eV and 25%, with differences under 50% off and 85% right in sign). Trends between faces are barely tested. No measured case had a halogen, a precursor or a large ligand, or was on Mo or a compound.", "A random 75 early fragments were searched again, about three times as hard and from another seed. In rev-vdW-DF2 that found a state over 0.1 eV lower (3% of a mean formation energy) in 6 of them, by at most 0.8 eV. The larger ones among them had had about 50 to 65 starts on PET-MAD, where later ones have 112."], "formation_energy_eV": {"reaction": "3 HF(g) + CH4(g) → CF3* + 3.5 H2(g)", "rev-vdW-DF2": 2.12, "r²SCAN+rVV10": 2.03, "optB88-vdW": 2.0, "RPBE": 3.08, "range": "1.08 eV, 47% of their mean size (0.12 eV without RPBE)", "signs": "agree"}, "in_rev-vdW-DF2": {"bonded": "C to 1 Ru", "bonds_to_the_slab_Å": {"C2–Ru(s)": [2.1]}, "own_bonds_Å": {"F1–C2": 1.36, "C2–F3": 1.46, "C2–F4": 1.36}, "bader_charge_e": -0.49, "bader_charges_e": {"F1": -0.64, "C2": 1.39, "F3": -0.6, "F4": -0.64}, "work_function_eV": {"clean": 5.3, "with_it": 5.61}, "d_band_centre_of_the_bonded_atoms_when_clean_eV": -1.46, "largest_move_of_a_slab_atom_Å": 0.06, "wavenumbers_cm-1": "30 50 61 208 214 233 458 466 637 743 978 1026", "structure_Å": "F1 0.00 0.00 2.77; C2 -0.31 -1.15 2.11; F3 -1.75 -1.26 2.31; F4 0.18 -2.16 2.86; Ru(s) 0.15 -1.18 0.05"}, "run_times": ["a search for a fragment's poses with the learned potential PET-MAD (68 atoms): 289 s on 16 vCPUs (AMD EPYC).", "relaxations with a learned potential, and not DFT (68 atoms): 14 s on one shared H100.", "rev-vdW-DF2 relaxation of a slab, 6 runs (64 to 68 atoms): 29 to 171 s each on 16 vCPUs (AMD EPYC).", "rev-vdW-DF2 single point on a slab, with a search for lower electronic states, 3 runs (64 to 68 atoms): 16 to 310 s each on 16 vCPUs (AMD EPYC).", "r²SCAN+rVV10 single point on a slab, with a search for lower electronic states, 2 runs (64 to 68 atoms): 130 to 159 s each on 16 vCPUs (AMD EPYC).", "optB88-vdW single point on a slab, with a search for lower electronic states, 2 runs (64 to 68 atoms): 32 to 64 s each on 16 vCPUs (AMD EPYC).", "RPBE single point on a slab, with a search for lower electronic states, 2 runs (64 to 68 atoms): 24 to 41 s each on 16 vCPUs (AMD EPYC).", "rev-vdW-DF2 force constants of an adsorbate by finite differences in the DFT code (68 atoms): 379 s on 16 vCPUs (AMD EPYC)."]}